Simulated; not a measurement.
{"film": "amorphous In–Ga oxide (In:Ga = 1:5)", "defect": "one added H", "method": "Plane-wave PAW DFT in VASP 6.6.1, with the potentials In_d, Ga_d_GW, Zn, O and H, at 450 eV, in a periodic amorphous cell of about 72 metal atoms, made self-consistent at the one k-point (¼, ¼, ¼). Each run begins with a rough one in PBEsol, which in a charged cell gives a BRMIX warning, as it starts from neutral atoms. Every run is a single point at a structure that r²SCAN relaxed in our DFT code, in a cell that a learned potential had quenched. A defect's structure is a minimum from a search about one site. It needn't be the lowest there, nor its charge the stable one. The cell has one defect for about 100 O, and a uniform background cancels any charge. Its O are matched to the perfect film's by the least movement, which also names any vacant site, and a distance from the defect is from the nearest of that site and its H. The O K edge is the absorption of X-rays by one O's 1s electron, in the dipole approximation, as the mean of three polarisations. The cell is made self-consistent, without spin, with a whole 1s electron or half of one taken from that O and from the cell, in the meta-GGA r²SCAN or LAK. With that density held, the empty levels are found at four special k-points. A line's energy is its level, plus the cost in total energy of the whole hole in the same functional, plus one constant for each method, which puts crystalline ZnO's highest peak at 537.6 eV, the median of seven published spectra, which span 1.1 eV. Lines are Gaussians, 1 eV wide at half height, and there are no vibrations or excitations of a second electron. Everything is for 528 to 548 eV. The edge is where the cross-section first reaches 0.25 Mb, the mean energy is weighted by it, and a peak is a maximum that stands out by 3% of the highest. An initial-state shift is the depth of r²SCAN's 1s level with no hole, less the mean in the perfect cell. For that, the levels of the half of the atoms that lie furthest from the defect are aligned with the perfect cell's. The O is the hydroxyl's, or at a vacancy the one within 4 Å whose level the vacancy changes most, up or down. It's compared with the O at the same site of the perfect film. A film's spectrum would be the mean over all its O. The initial-state shifts aren't corrected for the charged defect's periodic images or background. In, Ga and Zn count as bonded to O within 2.65, 2.35 and 2.5 Å, and to H within 2.45, 2.2 and 2.25, and H to O within 1.3.", "film's_making": "The film is modelled by 8 cubic, periodic and stoichiometric cells of 180 atoms, with no surface and no hydrogen of their own. A learned potential cooled each from a melt, at 10 K/ps from 1,900 to 700 K, at no pressure. r²SCAN relaxed the cells to zero pressure, though a cube keeps a shear stress of about 1 GPa, and aged them: it put a vacancy (neutral, and +2) or a proton at each O, or a hydride beside each metal atom, relaxed, undid that and relaxed again, and kept any form that was over 0.04 eV lower with no O–O or metal–metal bond. A wider search can still find lower ones. A sputtered or ALD film isn't made so, and its structure may differ.", "known_errors": "At three sites in r²SCAN with a whole hole, a 3×3×3 mesh in place of the four k-points changed the cross-section by 1% on average, and moved the edge and peaks by at most 0.1 eV, though a faint peak can come or go. No larger cell was tried, and no second code has repeated a spectrum.", "lab_check": "Six measured peaks of crystalline β-Ga₂O₃, In₂O₃ and Mg(OH)₂ were compared with our nearest ones. On the scale that we had fixed beforehand, from the highest peaks of ZnO and MgO, r²SCAN's with a whole hole were 1.0 eV off on average, or 30% of the peaks' spacing, which misses our bar of 15%. That matched different peaks of MgO, so after seeing the spectra we set the scale here on ZnO alone. On it the miss is 0.5 eV (15%) with a whole hole in either functional, which is no fresh test. Half a hole does as well on the oxides, but gives no separate first peak in the hydroxide. The heights weren't checked, and we found no measured spectrum of a film like these or of a defect.", "series": "O K edges: added H atoms in amorphous In–Ga oxide (In:Ga = 1:5)", "cell": {"name": "cell 3, site 95", "atoms_with_no_defect": "In12 Ga60 O108", "side_Å": 13.06, "film's_density_g/cm³": 5.5}, "charge": "+1", "hydrogen_is": "a hydroxyl", "atoms_within_4_Å_of_the_defect_or_described_below,_by_their_numbers_in_this_cell,_xyz_in_Å": "H 180: 0.00 0.00 0.00; O 100: -0.51 0.70 0.43; O 104: 0.44 -1.53 -1.24; Ga 22: -0.94 2.05 -0.81; Ga 68: -0.33 1.07 2.27; O 173: 0.54 1.54 -2.08; Ga 67: -0.61 -2.60 -0.11; O 107: -0.04 -2.18 1.59; O 142: 2.55 -0.59 0.82; Ga 43: 2.28 -1.23 -0.92; O 94: -2.30 -1.95 -0.36; O 125: -1.87 1.43 -2.27; O 99: 0.80 0.12 3.32; In 9: 1.75 -1.61 2.54; O 159: 2.95 0.18 -1.85; O 105: 0.95 2.51 2.26; O 95: 0.06 3.59 -0.32; Ga 50: -0.10 -2.00 -3.00; O 127: -2.00 1.50 2.70; Ga 41: 2.29 2.01 -2.11; Ga 30: 1.54 3.31 0.75; Ga 71: -0.34 1.00 -3.58; O 174: 2.85 2.47 -0.32; O 86: -2.51 2.84 0.04", "about_this_form": ["The film doesn't go back once this defect is undone, so its changes include a lasting rearrangement."], "O": "atom 100", "is": "a hydroxyl's O", "neighbours_(and_how_many_O_each_metal_has)": "Ga at 1.88 Å (5 O), Ga at 1.88 Å (4 O); H at 0.971 Å", "from_the_defect_Å": 0.97, "in_the_perfect_film": "Ga at 1.84 Å (4 O), Ga at 1.85 Å (5 O), In at 2.24 Å (5 O)", "moved_from_there_Å": 0.41, "initial-state_shift_in_r²SCAN_eV": 1.17, "of_which_the_change_from_the_perfect_film_eV": 0.99, "absorption_in_the_perfect_film": {"cross-section_in_Mb_at_every_0.5_eV_from_528_eV": {"r²SCAN, whole hole": "0.00 0.00 0.00 0.00 0.00 0.00 0.03 0.11 0.20 0.42 0.73 0.92 0.96 0.91 0.85 0.91 1.02 0.90 0.69 0.64 0.73 0.72 0.58 0.54 0.57 0.56 0.50 0.42 0.36 0.36 0.38 0.37 0.38 0.42 0.43 0.41 0.40 0.39 0.35 0.32 0.30", "r²SCAN, half a hole": "0.00 0.00 0.00 0.00 0.00 0.01 0.06 0.14 0.25 0.38 0.54 0.70 0.78 0.83 0.88 0.94 1.17 1.20 0.92 0.84 0.99 0.92 0.74 0.72 0.76 0.72 0.63 0.53 0.49 0.46 0.40 0.41 0.48 0.51 0.51 0.51 0.49 0.45 0.41 0.37 0.36", "LAK, whole hole": "0.00 0.00 0.00 0.00 0.00 0.01 0.04 0.12 0.21 0.45 0.74 0.88 0.90 0.86 0.83 0.95 1.04 0.87 0.66 0.61 0.68 0.66 0.55 0.54 0.56 0.55 0.48 0.41 0.36 0.36 0.38 0.36 0.37 0.40 0.40 0.39 0.39 0.37 0.33 0.31 0.31"}, "peaks_in_eV_(and_Mb)": {"r²SCAN, whole hole": "533.9 (0.96), 536.0 (1.02), 538.2 (0.75), 540.2 (0.57), 544.8 (0.43)", "r²SCAN, half a hole": "536.3 (1.24), 538.1 (1.00), 540.0 (0.76), 545.4 (0.51)", "LAK, whole hole": "533.9 (0.90), 535.9 (1.04), 538.1 (0.69), 540.1 (0.56), 544.6 (0.41)"}, "edge_eV": {"r²SCAN, whole hole": 532.15, "r²SCAN, half a hole": 531.98, "LAK, whole hole": 532.11}, "mean_energy_eV": {"r²SCAN, whole hole": 538.6, "r²SCAN, half a hole": 538.97, "LAK, whole hole": 538.56}}, "absorption_with_the_defect": {"cross-section_in_Mb_at_every_0.5_eV_from_528_eV": {"r²SCAN, whole hole": "0.00 0.00 0.00 0.00 0.00 0.00 0.00 0.00 0.00 0.00 0.00 0.02 0.05 0.14 0.30 0.58 1.00 1.32 1.35 1.45 1.63 1.67 1.41 1.08 0.97 0.78 0.55 0.43 0.41 0.40 0.41 0.44 0.43 0.40 0.35 0.32 0.34 0.36 0.32 0.29 0.30", "r²SCAN, half a hole": "0.00 0.00 0.00 0.00 0.00 0.00 0.00 0.00 0.00 0.00 0.01 0.02 0.06 0.11 0.19 0.31 0.49 0.60 0.68 0.91 1.11 1.27 1.62 1.87 1.92 1.55 1.00 0.74 0.64 0.59 0.60 0.61 0.60 0.53 0.45 0.43 0.47 0.43 0.38 0.37 0.37", "LAK, whole hole": "0.00 0.00 0.00 0.00 0.00 0.00 0.00 0.00 0.00 0.00 0.00 0.02 0.06 0.14 0.30 0.59 0.98 1.33 1.39 1.46 1.60 1.61 1.37 1.05 0.93 0.77 0.56 0.44 0.40 0.39 0.40 0.42 0.41 0.39 0.36 0.33 0.32 0.34 0.32 0.28 0.28"}, "peaks_in_eV_(and_Mb)": {"r²SCAN, whole hole": "538.3 (1.68)", "r²SCAN, half a hole": "539.8 (1.93)", "LAK, whole hole": "538.3 (1.62)"}, "edge_eV": {"r²SCAN, whole hole": 534.88, "r²SCAN, half a hole": 535.27, "LAK, whole hole": 534.87}, "mean_energy_eV": {"r²SCAN, whole hole": 539.69, "r²SCAN, half a hole": 540.63, "LAK, whole hole": 539.65}}, "change_from_the_perfect_film_eV": {"edge": {"r²SCAN, whole hole": 2.74, "r²SCAN, half a hole": 3.29, "LAK, whole hole": 2.76}, "mean energy": {"r²SCAN, whole hole": 1.09, "r²SCAN, half a hole": 1.66, "LAK, whole hole": 1.1}}, "run_times": ["r²SCAN ground state, with core levels and field gradients, in VASP, 2 runs (180 to 181 atoms): 642 to 732 s each on 16 vCPUs (Intel Xeon).", "r²SCAN single point with a core hole, and its absorption at that density, in VASP, 2 runs (180 to 181 atoms): 2,364 to 3,175 s each on 16 vCPUs (AMD EPYC, Intel Xeon).", "r²SCAN single point with half a core hole, and its absorption at that density, in VASP, 2 runs (180 to 181 atoms): 2,618 to 2,696 s each on 16 vCPUs (AMD EPYC, Intel Xeon).", "LAK single point with a core hole, and its absorption at that density, in VASP, 2 runs (180 to 181 atoms): 2,462 to 2,540 s each on 16 vCPUs (AMD EPYC, Intel Xeon).", "LAK ground state, with core levels and field gradients, in VASP, 2 runs (180 to 181 atoms): 1,088 to 1,098 s each on 16 vCPUs (AMD EPYC)."]}